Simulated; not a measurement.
{"formula": "Ba2YNpO6", "space_group": "C2/m", "property": "magnetic ordering temperature, exchange couplings and magnons", "method": {"name": "r²SCAN fit to collinear orders' energies, with a classical Monte Carlo", "program": "The DFT code and UppASD 6.0.2", "known_error": "Our tests had too few crystals with such spins to give its error."}, "notes": ["These values belong to the calculated collinear order, which may well not be the real one, and another order would have others.", "The couplings are from the energies of collinear orders, with the relaxed crystal held. 17 runs were made, in cells of up to 40 atoms. The k-meshes have 16 to 32 points.", "The Curie–Weiss temperature is much rougher than an ordering temperature, and can have the wrong sign where couplings compete.", "With the same couplings, quantum spins S would have mean-field and Curie–Weiss temperatures (S + 1)/S times as large as these classical ones.", "The remaining notes are on the crystal's structure and ground state.", "A partly filled 5f shell has several states in r²SCAN, and a calculation can end in one that is up to 0.1 eV per atom above the lowest, with another gap and another ranking of the magnetic orders. An order of the 5f electrons can distort a crystal far more here than it really does: in our tests it strained a cubic one by 3.5%.", "The ground state's moments on neptunium are the spins alone, without the orbital moments that spin–orbit coupling brings. The real moments on neptunium, and their order, may be quite different, or they may vanish.", "r²SCAN puts the filled 5f levels of neptunium too high and the empty ones too low, so the real gap may be much wider than r²SCAN's, as it was by 1.5 to 2 eV in our tests of three dioxides.", "With spin–orbit coupling a gap in r²SCAN is usually too narrow, so it needn't be nearer the real one than the gap without.", "r²SCAN can choose the wrong magnetic order, or give one to a crystal that really has none."], "caution": "Some of these results are doubtful; see the notes after them.", "values": {"neel_temperature_K": null}, "structure": {"cell": {"a": 10.601, "b": 6.12, "c": 6.189, "beta": 125.44}, "sites": [["Ba", "4i", 0.2511, 0, 0.758], ["Y", "2a", 0, 0, 0], ["Np", "2d", 0, 0.5, 0.5], ["O", "4i", 0.2573, 0, 0.3263], ["O", "8j", 0.0394, 0.2565, 0.7837]], "relaxed_in": "r²SCAN", "starting_structure": "a calculated one from the Alexandria database"}, "ground_state": {"method": "r²SCAN", "program": "dft", "energy_above_hull_meV_per_atom": 0, "magnetic_order": "antiferromagnetic", "kind_of_order_is_decided_in_this_method": false}, "notes_on_the_results": {"notes": ["Because of the f moments of Np, none of the figures below is given as a value.", "They are fitted to E = −Σ J e·e over pairs of unit vectors, so a positive J favours parallel spins. There are 7 couplings, out to 8.6 Å, which take in those of longer bonds. The fit misses the energies by 0.00 meV per spin, where those energies span 0.96 meV per spin. The spins are Np 2.0 μB, by the orders' net moments. Spin–orbit coupling is left out, and the functional describes the f moments of Np badly, so what follows may be far from the truth. One of the orders lies 0.55 meV per spin below the calculated order.", "The chief couplings in meV, each with the first atom's number of such neighbours and how their spins lie: Np–Np +0.14 (2 at 6.12 Å, opposed), +0.01 (4 at 6.12 Å, half opposed), +0.01 (4 at 6.14 Å, half opposed), −0.13 (2 at 6.19 Å, parallel), −0.33 (2 at 8.64 Å, opposed).", "All of one atom's couplings add up to: Np +0.11 meV. In such a sum each counts as positive where it favours this order. In the model, parallel spins lie 0.33 meV per spin above this order, with the structure held.", "Cooled in UppASD, the model ends in another collinear order, 0.55 meV per spin below this order. That gain is 90.8% of the cooled state's energy. In that state the Np–Np pairs at 6.12 Å that are opposed in this order have a mean cosine of 0.00, and the Np–Np pairs at 6.19 Å that are parallel in this order have a mean cosine of −1.00.", "In a classical Monte Carlo (UppASD) the cooled state orders at 3.4 K, against 4.7 K in mean field. That state isn't the collinear order that was calculated. The Curie–Weiss temperature is −2.1 K.", "The remaining notes are on the crystal's structure and ground state.", "The crystal's relaxation began in space group I4/m with 10 atoms in the primitive cell, and didn't keep that symmetry.", "The magnetic order is undecided, since the lowest states are too close to rank with confidence.", "The gap depends on the order: in r²SCAN and on the same k-points, another state, with a net moment of 2.0 μB per formula unit, has a gap that is 0.11 eV narrower."]}, "run_times": {"this_property": ["r²SCAN single point, 17 runs (spin-polarised): from 29 s (20 atoms, 32 k-points) to 94 s (40 atoms, 18 k-points) on 16 vCPUs, summing to 18 min.", "UppASD, classical Heisenberg Monte Carlo temperature scan with the model's ground state (2 spins and 14 couplings per cell, supercells of some thousands of spins): 31 s on 16 vCPUs (AMD EPYC).", "Together these used 4.9 vCPU-hours."]}}